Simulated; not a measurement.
{"material": "amorphous W₆₄Ta₃₆", "nominal_atomic_percent": {"Ta": 36.0, "W": 64.0}, "how_its_cells_were_made": "The learned potential PET-MAD-S 1.6 cooled 6 melts of about 100 atoms (starting temperature 3300 to 3500 K) at 26 to 250 K/ps, with its pressure corrected to DFT's, to 45% of their starting temperature, and then to 300 K in a few ps. VASP, in r²SCAN at one k-point, without spin, then relaxed each glass's atoms and volume at 0 K. So fast a quench leaves more disorder than a real glass has, and the composition may really crystallise or unmix.", "cells": 6, "density": {"method": "The volume that VASP's r²SCAN gave after the learned potential's quench.", "known_error": "Against 31 measured amorphous metals it was 3% high on average, and its root-mean-square error in a change was 9%.", "g_per_cm3": 17.6}, "resistivity": {"method": "Calculated by the Kubo–Greenwood formula, in r²SCAN without spin, by our plane-wave PAW DFT code, at 500 eV on a shifted 3×3×3 mesh. The formula's delta function is broadened to a half-width of 0.1 eV at 1/e of its height. The cells' conductivities are averaged over the axes and then over the cells. The structure is VASP's relaxed one, with no thermal motion, so the temperature enters only by the Fermi function. Spin–orbit coupling, localisation beyond the cell, and a real sample's impurities, voids and surfaces are left out.", "known_error": "It narrowly missed our bar on 93 measured amorphous metals with under 40% of Mn, Fe and Co. It was about 10% low on average, and the root-mean-square error of the logarithm was 26% (32% among films), against 53% for one constant. By a split made afterwards, the 71 that are based on transition metals give 21% against 28%, with 83% of clearly different pairs in the right order, where our bar is 85%. All ten that measure over 300 µΩ cm came out at 0.4 to 0.7 of that. Only one of the 93 held nitrogen, and none was a boride or phosphide of an early transition metal.", "numerical_tests": "In tests on other cells, a 4×4×4 mesh moved seven resistivities by −2 to +7%. In PBEsol, 200 atoms moved three glasses' by about 1%, and raised a better conductor's by 19%. Our own sum on VASP's matrix elements agreed within 3% in three cells, in r²SCAN and PBEsol.", "cautions": ["Some of these results are doubtful; see the notes after them."], "at_300_k_microohm_cm": 142.0, "its_standard_error_over_the_cells": 1.0, "by_cell_microohm_cm": {"1": 144.0, "2": 138.0, "3": 144.0, "4": 139.0, "5": 144.0, "6": 141.0}, "at_other_broadenings_microohm_cm": {"0.05 eV": 150.0, "0.2 eV": 139.0, "0.4 eV": 134.0}, "notes_on_the_results": {"cautions": ["In cells 1, 2, 3, 4 and 5, Bragg reflections are stronger than in most of our glasses, and such partial order can lower the resistivity.", "In cells 1, 3 and 6, the program found no broadening at which the conductivity is level at 300 K.", "Among the checked alloys that were calculated at 100 to 200 µΩ cm, one constant did as well as this method (22%), so a small difference from another such alloy may not be real."]}}, "thermal_conductivity": {"method": "The electrons' part is from the same Kubo–Greenwood sums, in r²SCAN without spin, by our plane-wave PAW DFT code. The vibrations' part is by the harmonic theory of Allen and Feldman, in r²SCAN without spin, by our plane-wave PAW DFT code. That relaxed the atoms of cells 1 and 2 again, and found the force constants by perturbation theory, at 500 eV and Γ with the levels smeared by 0.2 eV. They were interpolated to 4×4×4 wavevectors, and the theory's delta function was given a standard deviation of 0.44 meV. The structure is frozen at every temperature. Anharmonicity and the long free paths of sound waves are left out.", "known_error": "It failed our check on 17 totals from laboratories, with a root-mean-square error of the logarithm of 44%, against 42% for a guess from one resistivity for all. Without one paper's three Fe–Sn films, whose values are indirect, those are 27 and 39%. By a split made afterwards, the seven non-magnetic ones, all bulk glasses of Zr or Pd, give 9 and 15%, but are too few to judge by. The electrons' part has the resistivity's error. In five non-magnetic glasses the vibrations' part was 0.4 to 0.8 of what the measured total leaves after the Wiedemann–Franz law. Only room temperature was compared.", "total_at_300_k_w_per_m_k": 5.79, "electrons_part_at_300_k_w_per_m_k": 5.16, "their_lorenz_number_v2_per_k2": 2.44e-08, "vibrations_part_at_300_k_w_per_m_k": 0.62, "total_by_temperature_w_per_m_k": {"100 K": 2.24, "150 K": 3.17, "200 K": 4.05, "250 K": 4.92, "300 K": 5.79, "400 K": 7.53, "500 K": 9.3, "600 K": 11.1}}, "thermopower": {"method": "The same Kubo–Greenwood sums, in r²SCAN without spin, by our plane-wave PAW DFT code.", "known_error": "It isn't converged in the mesh or the broadening, and halving or doubling that flipped its sign in about a third of 270 alloys. In three papers' nine glasses, eight of them based on Ca or Ga, its sign was right, and its root-mean-square error was 4 µV/K, against 6 for guessing zero. It didn't follow their changes with composition.", "at_300_k_microvolt_per_k": 0.7, "its_standard_error_over_the_cells": 1.0, "at_other_broadenings_microvolt_per_k": {"0.05 eV": -0.5, "0.2 eV": 0.9}}, "density_of_states": {"method": "Our sums over the same levels, in r²SCAN without spin, by our plane-wave PAW DFT code, each broadened by exp(−x²/s²) with s = 0.15 eV, and counting both spins.", "known_error": "It wasn't checked against measurements. A measured Sommerfeld coefficient is larger than the bare one, by the electrons' coupling to vibrations and spins.", "at_the_fermi_level_per_ev_and_atom": 0.72, "bare_sommerfeld_coefficient_mj_per_k2_and_mole_of_atoms": 1.7, "by_depth_below_the_fermi_level_per_ev_and_atom": {"0.5 eV": 0.85, "1 eV": 0.97, "1.5 eV": 1.14, "2 eV": 1.29, "2.5 eV": 1.37, "3 eV": 1.16, "3.5 eV": 0.69, "4 eV": 0.57, "4.5 eV": 0.77, "5 eV": 0.91, "5.5 eV": 0.47, "6 eV": 0.25, "6.5 eV": 0.12, "7 eV": 0.12, "7.5 eV": 0.09, "8 eV": 0.07}}, "thermodynamics": {"method": "Our harmonic sums over the modes of cells 1 and 2, in r²SCAN without spin, by our plane-wave PAW DFT code, at constant volume and with no part for electrons or spins.", "known_error": "They weren't checked against measurements. They leave out anharmonicity, expansion, the glass transition and the configurational entropy.", "heat_capacity_j_per_g_k": {"100 K": 0.0998, "150 K": 0.118, "200 K": 0.125, "250 K": 0.129, "300 K": 0.131, "400 K": 0.134, "500 K": 0.135, "600 K": 0.135}, "vibrational_entropy_at_300_k_j_per_k_and_mole_of_atoms": 38.4, "zero_point_energy_mev_per_atom": 24.9}, "notes_on_the_results": {"remarks": ["4 of the 6 melts showed Bragg peaks at first, and ended amorphous only when cooled again, faster."]}, "run_times": ["r²SCAN ground state and Kubo–Greenwood sums in our DFT code, 6 runs (100 atoms): 348 to 388 s each on 16 vCPUs (AMD EPYC).", "r²SCAN relaxation, perturbation theory and Allen–Feldman sums in our DFT code, 2 runs (100 atoms): 945 to 951 s each on 16 vCPUs (AMD EPYC)."]}